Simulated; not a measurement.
{"formula": "In", "space_group": "I4/mmm", "property": "electron–phonon coupling and superconductivity", "method": {"name": "Harmonic phonons and their coupling to the electrons by linear response in r²SCAN, without spin–orbit coupling, and then the isotropic Eliashberg equations, with an assumed μ* of 0.13, the conventional value (arXiv:cond-mat/9604124), which we take at the phonons' root mean square energy", "program": "dft", "known_error": "In our tests on 39 superconductors it gave 0.3 to 5.5 times the measured transition temperature, and typically 1.3 times, on 20 its λ was typically 1.5 times the value inferred from experiment, and a few metals that hardly superconduct, or don't, got transitions of up to 12 K."}, "notes": ["The mesh of phonons stands for a supercell 14 Å wide. The electrons' smearing of 0.4 eV, with which the phonons were calculated, can hide a weak charge-density wave.", "Our own script gets the gap at 0 K, which is Δ and not 2Δ, from the isotropic transition by Mitrović's fit, the coherence length from that gap, and the penetration depth from λ and the plasma energy, as means over directions for a crystal without defects."], "values": {"electron_phonon_coupling_lambda": 1.13, "most_strongly_coupled_share_of_the_zone_that_gives_half_of_lambda_percent": 34, "superconducting_temperature_K": 4.2, "superconducting_temperature_at_other_mu_star_K": {"0.10": 5.0, "0.16": 3.5}, "superconducting_temperature_anisotropic_K": 4.3, "superconducting_temperature_by_mcmillans_formula_K": 4.2, "superconducting_temperature_by_allen_and_dynes_formula_K": 4.6, "superconducting_gap_meV": 0.72, "gap_spread_percent": 36, "london_penetration_depth_nm": 27, "coherence_length_nm": 230, "sommerfeld_coefficient_with_phonon_enhancement_mJ_per_K2_per_mol_of_formula_units": 2.0, "states_of_both_spins_at_fermi_level_per_eV_per_atom": 0.4, "plasma_energy_eV": 10.6, "root_mean_square_fermi_speed_1e6_m_per_s": 1.69, "coupling_weighted_logarithmic_mean_phonon_energy_meV": 5.0, "coupling_weighted_root_mean_square_phonon_energy_meV": 6.8, "lambda_times_mean_square_phonon_energy_meV2": 52, "phonon_energy_below_which_half_of_lambda_lies_meV": 5.0, "highest_phonon_energy_meV": 14}, "measured": ["The measured resistivity is 8.8 μΩ cm, at room temperature (quoted by Gall, 2016).", "The measured superconducting critical temperature is 3.4 K, on a bulk sample (quoted by Zadorozhny and Liu, arXiv:cond-mat/0110281, 2001).", "The measured Sommerfeld coefficient is 1.69 mJ/K² per mole of formula units, from the heat capacity (quoted by Wikipedia).", "A measured resistivity includes scattering by defects, and in a magnet by spins.", "A measured coefficient includes the enhancement of the electrons' mass by phonons and by spin fluctuations.", "Measured: Sommerfeld coefficient 1.69 mJ/(K²·mol of atoms) (body-centered tetragonal).", "Measured: Sommerfeld coefficient 1.66 mJ/(K²·mol of atoms).", "Measured: electron–phonon coupling constant 0.81 (empirical value).", "Measured: electron–phonon coupling constant 0.834 (fct, tunnelling spectroscopy).", "Measured: plasma energy 10.9 eV (unrestricted Drude plus two-Lorentz fit).", "Measured: superconducting temperature 3.4 K (fct).", "Measured: superconducting temperature 3.41 K (A6)."], "structure": {"cell": {"a": 3.286, "c": 4.871}, "sites": [["In", "2a", 0, 0, 0]], "relaxed_in": "r²SCAN", "starting_structure": "a measured one from the Crystallography Open Database"}, "ground_state": {"method": "r²SCAN", "program": "dft", "energy_above_hull_meV_per_atom": 0, "magnetic_order": "none"}, "notes_on_the_results": {"notes": ["The anisotropic transition temperature is from equations that let the gap vary over the Fermi surface, and follow the density of states away from the Fermi level. At a quarter of that temperature, the middle 90% of the states at the Fermi level have gaps of 0.63 to 0.89 meV, a spread of 36% of their mean.", "With an eighth of the points on the mesh for the Fermi surface, λ comes out 5% higher, and the transition 0.3 K higher. The full mesh's density of states is within 3% of the converged one. The phonons' own mesh wasn't refined. The phonons were calculated directly at none of the wavevectors that would double the primitive cell, so an instability there could be missed."]}, "run_times": {"this_property": ["r²SCAN single point (1 atom, 7×7×7 k-mesh): 2 s on 4 vCPUs (Intel Xeon).", "r²SCAN relaxation, 2 runs (1 atom): 9 s (15×15×15 k-mesh, 5 steps) and 22 s (20×20×20 k-mesh, 8 steps) on 4 vCPUs (AMD EPYC).", "r²SCAN DFPT electron–phonon coupling with its ground state, Boltzmann resistivity and Eliashberg equations (1 atom, 2,025 k-points, 75-point q-mesh, 75,000-point fine k- and q-mesh): 12 min on 16 vCPUs (AMD EPYC).", "Together these used 3.3 vCPU-hours."]}}